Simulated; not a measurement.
{"formula": "Sc3PtAuIn3", "space_group": "P-6", "property": "relaxed structure and formation energy", "method": {"name": "r²SCAN", "program": "dft", "known_error": "On alloys and other crystals with few anions or none in our tests, it missed measured formation enthalpies by 0.05 eV per atom and volumes by 1.5% on average. Its competing phases and elements may have used any of our builds. Put on one zero, their energies agreed within 0.13 meV per atom in nine of ten, but about one magnetic run in fifty ended in another state."}, "notes": ["A learned potential took the relaxation's first steps, and DFT finished it. No distortion of lower symmetry was looked for, except any that an order of spins or orbitals brings, so the crystal may be unstable against one.", "The values with spin–orbit coupling rest on a further run, with no atom moved. All the others leave it out.", "The hull is built from a list of measured and predicted phases of these elements, in the same method. Most of those were relaxed by a learned potential and then loosely by DFT, which in a few left the potential's cell as it was.", "In our tests the cohesive energies of 22 transition metals missed by 0.4 eV per atom on average, and a compound carries its elements' errors in proportion.", "The states at the Fermi level are averaged over about 0.1 eV.", "The formation energy is relative to hcp Sc (ferromagnetic in r²SCAN, unlike the real metal; the moments lower that metal by about 40 meV per Sc atom), fcc Pt, fcc Au and tetragonal In.", "Our list of phases has no other structure of this formula, so none was compared."], "values": {"formation_energy_eV_per_atom": -0.845, "energy_above_hull_meV_per_atom": 0, "cohesive_energy_eV_per_atom": 4.39, "band_gap_eV": 0.0, "states_at_fermi_level_per_eV_per_atom": 0.53, "unenhanced_sommerfeld_coefficient_mJ_per_K2_per_mol_of_atoms": 1.24, "density_g_per_cm3": 8.74, "volume_Å3_per_atom": 20.69, "magnetic_order": "none", "formation_energy_with_spin_orbit_eV_per_atom": -0.852, "band_gap_with_spin_orbit_eV": 0.0, "states_at_fermi_level_with_spin_orbit_per_eV_per_atom": 0.52, "dimensions_of_bonding": 3, "is_polar": false, "nearest_neighbours_Å": {"Sc–Pt": 2.75, "Sc–Au": 2.9, "Au–In": 2.94}, "neighbours": {"Sc": "2 Pt at 2.75 Å, 2 Au at 2.90 Å, 6 In (2 at 3.13, 2 at 3.17 and 2 at 3.23 Å) and 2 Sc at 3.39 Å", "Pt": "6 Sc at 2.75 Å and 3 In at 2.96 Å", "Au": "6 Sc at 2.90 Å, 3 In at 2.94 Å and 2 Au at 3.39 Å", "In": "1 Au at 2.94 Å, 1 Pt at 2.96 Å, 4 In (2 at 3.04 and 2 at 3.39 Å) and 6 Sc (2 at 3.13, 2 at 3.17 and 2 at 3.23 Å)"}, "shortest_distances_of_other_pairs_Å": {"Pt–Pt": 3.39}, "lowest_mixture_of_other_formulas": [{"formula": "Sc3Au2In3", "space_group": "P-62m", "share_of_atoms": 0.5, "formation_energy_eV_per_atom": -0.708, "structure_is_from": "OQMD"}, {"formula": "Sc3Pt2In3", "space_group": "P-62m", "share_of_atoms": 0.5, "formation_energy_eV_per_atom": -0.958, "structure_is_from": "OQMD"}], "energy_above_that_mixture_meV_per_atom": -12}, "structure": {"cell": {"a": 7.512, "c": 3.387}, "sites": [["Sc", "3j", 0.0761, 0.3188, 0], ["Pt", "1b", 0, 0, 0.5], ["Au", "1d", "1/3", "2/3", 0.5], ["In", "3k", 0.4342, 0.3361, 0.5]], "relaxed_in": "r²SCAN", "before_relaxation": {"source": "a calculated one from the Open Quantum Materials Database", "space_group": "P-6", "cell": {"a": 7.572, "c": 3.383}, "sites": [["Sc", "3j", 0.0756, 0.3191, 0], ["Pt", "1b", 0, 0, 0.5], ["Au", "1d", "1/3", "2/3", 0.5], ["In", "3k", 0.4337, 0.3353, 0.5]]}}, "notes_on_the_results": {"notes": ["The relaxed crystal is itself among the listed phases, one from OQMD.", "No lower state came from starting with parallel spins."]}, "run_times": {"relaxation_and_ground_state": ["The learned potential PET-MAD, first guess at the structure, which DFT may not use (8 atoms): 16 s on 4 vCPUs (AMD EPYC).", "r²SCAN single point, 5 runs (8 atoms): from 10 s (63 k-points, spin-polarised) to 20 s (735 k-points) on 4 vCPUs (AMD EPYC), summing to 74 s.", "r²SCAN relaxation (8 atoms, 275 k-points, 4 steps): 9 s on 16 vCPUs (AMD EPYC).", "r²SCAN single point with band energies (8 atoms, 324 k-points, bands at 166 k-points): 11 s on 16 vCPUs (AMD EPYC).", "r²SCAN single point with density of states (8 atoms, 144 k-points, 1,152-point k-mesh for the density of states): 23 s on 4 vCPUs (AMD EPYC).", "r²SCAN+SOC single point with density of states (8 atoms, 144 k-points, 1,152-point k-mesh for the density of states): 27 s on 16 vCPUs (AMD EPYC).", "Together these used 20 vCPU-minutes."]}}